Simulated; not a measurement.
{"formula": "SiC", "space_group": "R3m", "property": "point defect", "of": {"defect": "Al on C's site", "site": ["C", "3a", 0, 0, 0.05]}, "method": {"name": "HSE06 supercell at one k-point, with the atoms held where r²SCAN left them after a search in PBEsol, and corrected for its size", "program": "VASP 6.6.1, with our DFT code for the band gap and the permittivities, and pydefect 0.10.1 for the correction", "known_error": "Only two deep acceptors' levels were checked, which were 0.06 and 0.13 eV deeper than measured."}, "notes": ["The remaining notes are on the crystal's structure and ground state.", "The gap in r²SCAN is typically 20 to 30% too narrow, by our tests."], "caution": "Some of these results are doubtful; see the notes after them.", "values": {"host_band_gap_eV": 2.85, "stable_charges": null, "transition_levels": [{"charges": "+3/+2", "above_valence_band_eV": 0.48, "below_conduction_band_eV": 2.37}, {"charges": "+2/+1", "above_valence_band_eV": 0.8, "below_conduction_band_eV": 2.06}, {"charges": "+1/-1", "above_valence_band_eV": null, "below_conduction_band_eV": null}]}, "structure": {"cell": {"a": 3.078, "c": 37.775}, "sites": [["Si", "3a", 0, 0, 0], ["Si", "3a", 0, 0, 0.1334], ["Si", "3a", 0, 0, 0.2668], ["Si", "3a", 0, 0, 0.5334], ["Si", "3a", 0, 0, 0.7334], ["C", "3a", 0, 0, 0.05], ["C", "3a", 0, 0, 0.1833], ["C", "3a", 0, 0, 0.3167], ["C", "3a", 0, 0, 0.5835], ["C", "3a", 0, 0, 0.7835]], "relaxed_in": "r²SCAN", "starting_structure": "a calculated one from the Materials Project"}, "ground_state": {"method": "r²SCAN", "program": "our DFT code", "energy_above_hull_meV_per_atom": 0, "magnetic_order": "none"}, "notes_on_the_results": {"notes": ["Charges from +3 to −1 were calculated, in a supercell of 120 atoms whose images lie 10.7 Å apart. There, at one mean-value k-point, away from Γ, VASP relaxed 18 defect structures with PBEsol, and then, with r²SCAN, the best at each charge that the defect held. A relaxation stops, often at its first step in the second functional, once it is predicted to gain under 4 meV more in the first or 8 meV in the second, and that gain is counted. One that runs out of steps may have up to 50 meV left. The size correction (after Kumagai and Oba) uses a static permittivity of 9.8 to 10.3 by axis. Of three sites it is on the one that is lowest at a charge of −1, by 0.07 and 0.11 eV in PBEsol. Its other charges were started only there, and on another site its levels may differ. Of the five sites that C has, only three were calculated.", "VASP then ran HSE06 on four of the defect's structures and on the perfect cell, with the atoms held. Those are the states that were stable in r²SCAN or might become so, and the hybrid hasn't tested any other charge. The valence-band top is the perfect cell's highest level, moved by r²SCAN's step from its k-point to the true top, and the gap of 2.9 eV is HSE06's by our DFT code.", "As the Fermi level rises through the gap, the defect's charge seems to go from +3 to +2, then +1, then −1. (+3/+2) lies 0.48 eV above the valence-band top and 2.37 eV below the conduction-band bottom. (+2/+1) lies 0.80 eV above the valence-band top and 2.06 eV below the conduction-band bottom. (+1/−1) isn't settled: at a charge of 0, a further electron may well be held like the one before it, but this method can't show by how much. Whatever that state's energy, the charges +1 and −1 cross 1.56 eV above the valence-band top and 1.29 eV below the conduction-band bottom, so the donor level is at least that deep. The charge of −1 may not be stable at all, since the state at a charge of 0 may lie lower.", "Counting from the valence-band top, the study from r²SCAN's energies, in the same gap, has (+3/+2) at 0.57 eV; (+2/+1) at 0.92 eV; (+1/−1) unsettled at 1.71 eV. Not all of that study's levels are settled.", "At a charge of −1, it has 4 Si at 2.16 Å, where C had 4 Si at 1.89 Å. At a charge of +1, with two unpaired electrons and 52% of the atoms' spin on one Al and three Si, it has 4 Si at 2.17 to 2.25 Å, where C had 4 Si at 1.89 Å. At a charge of +2, with three unpaired electrons, it has 4 Si at 2.26 Å, where C had 4 Si at 1.89 Å. At a charge of +3, it has 3 C at 2.06 to 2.09 Å and 3 Si at 2.20 to 2.35 Å, where C had 4 Si at 1.89 Å (of which 1 Si is now 3.35 Å away), and lies 1.4 Å off the site.", "No charge more positive than +3 was calculated, though it may reach one, so a level may be missing. Each charge's spin was chosen in PBEsol, at a k-point that splits degenerate levels, so a higher one may be the true one. Only the nearest neighbours are listed, so longer bonds may be left out.", "HSE06 often makes so wide a gap too narrow, by a few tenths of an eV or, in the widest, by over 2 eV, so levels may lie further from one edge or both than is given, and one just inside the true gap may be missed.", "The remaining notes are on the crystal's structure and ground state.", "Another structure of this formula is level with the crystal within the error of its estimate. The estimate rests on a stored DFT result in VASP's r²SCAN, shifted by a fit to the scale of our DFT code's r²SCAN. Only the shift depends on a structure that a learned potential relaxed."]}, "run_times": {"this_property": ["Our DFT code, r²SCAN single point (10 atoms, 121 k-points): 5 s on 4 vCPUs (AMD EPYC).", "Our DFT code, HSE06 single point with band energies (10 atoms, 121 k-points, bands at 2 k-points): 2.6 min on 16 vCPUs (AMD EPYC).", "Our DFT code, r²SCAN single point with band energies (10 atoms, 200 k-points, bands at 4 k-points): 7 s on 4 vCPUs (AMD EPYC).", "Our DFT code, r²SCAN DFPT Γ-point phonons, permittivity and Born charges with their ground state (10 atoms, 121 k-points, 256-point k-mesh for the density and further k-points of its own for the field's response): 18 s on 16 vCPUs (AMD EPYC).", "pydefect, finite-size charge corrections, 29 runs: 2 to 3 s each on 4 vCPUs, summing to 69 s.", "Its runs, timed or not, include those on the perfect crystal, and the semilocal search for the defect's structures."]}}